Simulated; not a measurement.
{"formula": "Sr2ZnIrO6", "space_group": "P-1", "property": "band gap", "method": {"name": "HSE06, without phonons or spin–orbit coupling", "program": "dft", "known_error": "In our one test on a magnet of a 4d or 5d metal HSE06's gap was about 2 eV wider than the measured one, and in 44 magnetic insulators of 3d metals it missed by 0.7 eV on average."}, "notes": ["Whether the gap is direct is judged in the zone of the magnetic cell, which is twice as large as the crystal's primitive cell and folds its bands.", "Spin–orbit coupling, which is left out, may change this gap.", "The remaining notes are on the crystal's structure and ground state.", "The magnetic orders were compared without spin–orbit coupling, which is strong on Ir, and can change which is lowest.", "r²SCAN can choose the wrong magnetic order, or give one to a crystal that really has none."], "values": {"band_gap_eV": 1.74, "gap_type": "indirect", "least_direct_gap_eV": 2.04, "band_gap_with_spin_orbit_eV": null}, "structure": {"cell": {"a": 5.549, "b": 5.554, "c": 5.59, "alpha": 60.51, "beta": 60.4, "gamma": 89.93}, "sites": [["Sr", "2i", 0.2484, 0.7484, 0.5006], ["Zn", "1a", 0, 0, 0], ["Ir", "1e", 0.5, 0.5, 0], ["O", "2i", 0.2172, 0.3005, 0.9987], ["O", "2i", 0.2474, 0.2741, 0.481], ["O", "2i", 0.3113, 0.7948, 0.9765]], "relaxed_in": "r²SCAN", "starting_structure": "a calculated one from the Alexandria database"}, "ground_state": {"method": "r²SCAN", "program": "dft", "energy_above_hull_meV_per_atom": 0, "band_gap_eV": 0.6, "band_gap_with_spin_orbit_eV": 0.56, "magnetic_order": "antiferromagnetic"}, "notes_on_the_results": {"notes": ["HSE06 with spin–orbit coupling isn't set up here for magnets. The change that the coupling makes in r²SCAN would leave a gap of 1.70 eV, but what it does to this partly filled shell there needn't hold in HSE06.", "The remaining notes are on the crystal's structure and ground state.", "The crystal's relaxation began in space group C2/m with 10 atoms in the primitive cell, and didn't keep that symmetry."]}, "run_times": {"this_property": ["HSE06 single point with band energies (20 atoms, 36 k-points, bands at 6 k-points, spin-polarised): 29 s on 16 vCPUs (AMD EPYC)."]}}